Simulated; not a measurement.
{"formula": "MnNiSi", "space_group": "Pnma", "property": "plasma frequency and Fermi velocity", "method": {"name": "r²SCAN", "program": "The DFT code and BoltzTraP2 26.3.1", "known_error": "In our tests on 28 metals, its plasma frequencies missed the measured ones by 13% in the median and were mostly too high, most of all in the magnets Fe and FeSn, at 1.7 and 2.6 times the measured."}, "notes": ["BoltzTraP2 interpolated the bands from 1664 irreducible k-points. The sums over the Fermi surface are at 300 K, without spin–orbit coupling. The plasma frequency is Drude's, unscreened. All electrons are taken to have one mean free path λ, which isn't calculated. Correlations that make electrons heavier are left out.", "These are the figures of the magnetic order that is given, and can change much with that order.", "The remaining notes are on the crystal's structure and ground state.", "r²SCAN can give a metal moments that are too large, or that the real one lacks, and can choose the wrong order.", "r²SCAN's large moments on Mn made several metals' volumes over 5% too large in our tests."], "structure": {"cell": {"a": 5.933, "b": 3.533, "c": 6.851}, "sites": [["Mn", "4c", 0.0291, 0.25, 0.1714], ["Ni", "4c", 0.1412, 0.25, 0.5602], ["Si", "4c", 0.2629, 0.25, 0.871]], "relaxed_in": "r²SCAN", "starting_structure": "a calculated one from the Materials Project"}, "values": {"plasma_frequency_eV": 3.0, "rms_fermi_velocity_1e5_m_per_s": 4.13, "resistivity_times_mean_free_path_1e-16_ohm_m2": 27.1, "lowest_plasma_frequency_eV": 2.88, "highest_plasma_frequency_eV": 3.18, "resistivity_times_mean_free_path_along_best_axis_1e-16_ohm_m2": 24.5, "resistivity_times_mean_free_path_along_worst_axis_1e-16_ohm_m2": 28.8, "spin_polarisation_of_current_percent": 79}, "ground_state": {"method": "r²SCAN", "program": "dft", "energy_above_hull_meV_per_atom": 0, "magnetic_order": "ferromagnetic"}, "notes_on_the_results": {"notes": ["The plasma frequency is 3.18 eV along a, 2.94 along b and 2.88 along c, with a root mean square of 3.00.", "The resistivity times λ is 24.5 × 10⁻¹⁶ Ω m² along a, 28.3 along b and 28.8 along c, with a harmonic mean of 27.1.", "The mean plasma frequency is 2.84 eV for the majority spin and 0.97 eV for the minority spin, which add in squares. In these sums the two spins have 0.11 and 0.13 states per eV and atom, with root-mean-square velocities of 5.86 and 1.78 × 10⁵ m/s. With one relaxation time, the current's spin polarisation is 79%, in favour of the majority spin."]}, "run_times": {"this_property": ["r²SCAN single point with band energies, 11 runs (12 atoms, 600 k-points, spin-polarised): from 43 s (bands at 99 k-points) to 2.1 min (bands at 416 k-points) on 16 vCPUs, summing to 13 min.", "BoltzTraP2, band interpolation and Boltzmann transport, 4 runs (12 atoms): from 9 s (10 bands, 250 irreducible k-points) to 28 s (11 bands, 1,664 irreducible k-points) on 4 vCPUs (AMD EPYC), summing to 60 s.", "Together these used 3.6 vCPU-hours."]}}